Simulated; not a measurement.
{"series": "Wet etching of Ge(GeH₃)(OH)₂–GeH₃, with 4 further water molecules", "what_changes": "the etchant", "about": "These values are gathered from the members' own records, and the series may have further members that aren't given here. A pair of members is compared in the methods that have both. The methods disagree on it if two put it in opposite orders, each by more than any stated margin, and it's otherwise too close to tell if one is within that margin. Signs are counted likewise. A percentage is null where the mean size is within the margin. Agreement between methods doesn't show that they're right.", "quantities": [{"quantity": "the free-energy barrier at 25 °C, in kJ/mol, as the largest rise from the separate reactants, their complex or an intermediate", "methods_and_checks": ["Each cluster is a free molecule, whose name gives the bond that breaks after a dash, or as atoms 1 and 2 of its SMILES, and one step's rate isn't a film's etch rate. The functionals' values are def2-TZVPD single points by PySCF 2.15.1, in SMD water unless another continuum is named, on B3LYP-D4's structures, which a learned potential proposed, and with B3LYP-D4's vibrations. Any CCSD(T) is Psi4 1.11's DLPNO, with MP2's correction to the basis limit and ωB97M-V's solvation. The separate reactants are the cluster alone, and the etchant with its waters, each at 1 mol/L but for water, which is pure. Every method's barrier is along the path whose top is the lowest found by ωB97M-V, though it may start from a minimum beside that path, and every method's highest free energy is on that same path, which needn't be the lowest by the other methods. These calculations missed their check against measurements. ωB97M-V's barriers are 13 kJ/mol (17%) off on average for molecules in water, and order 49 of 53 clearly different pairs rightly, but its differences are about as far off as the measured ones are large. Against films' etch rates it's 27 kJ/mol (30%) off for Si, Ge and their compounds, and 44 (54%) too low for metals' oxides. It orders only 24 of 35 clear pairs of films rightly, and wrongly makes nitride faster than silica in dilute HF, and Ge slower than Si in H₂O₂.", {"for": ["OH⁻"], "about": "Water's own path also runs in such a bath, so a barrier above water's doesn't mean that this etchant slows the step."}], "members": [{"member": "water", "note": "Associative.", "ωB97M-V": 134.1, "PBE0-D3(BJ)": 127.1, "r²SCAN-D4": 117.6, "LC-ωPBE-D3(BJ)": 152.1, "ωB97M-V in C-PCM": 144.4}, {"member": "OH⁻", "note": "Associative.", "ωB97M-V": 74.5, "PBE0-D3(BJ)": 70.5, "r²SCAN-D4": 59.2, "LC-ωPBE-D3(BJ)": 85.2, "ωB97M-V in C-PCM": 54.5}, {"member": "HF", "note": "Associative. Its record lists a doubt.", "ωB97M-V": 129.5, "PBE0-D3(BJ)": 129.4, "r²SCAN-D4": 121.4, "LC-ωPBE-D3(BJ)": 150.2, "ωB97M-V in C-PCM": 139.3}, {"member": "F⁻", "note": "Associative.", "ωB97M-V": 127.7, "PBE0-D3(BJ)": 122.8, "r²SCAN-D4": 112.8, "LC-ωPBE-D3(BJ)": 144.1, "ωB97M-V in C-PCM": 107.6}, {"member": "HF₂⁻", "note": "Associative.", "ωB97M-V": 126.2, "PBE0-D3(BJ)": 119.3, "r²SCAN-D4": 106.7, "LC-ωPBE-D3(BJ)": 137.9, "ωB97M-V in C-PCM": 115.5}], "agreement": {"margin": 4.0, "all methods": {"on_each_member's_sign": {"agree": 5, "disagree": 0}, "on_each_pair's_order": {"agree": 6, "disagree": 1, "too_close_to_tell": 3}}, "PBE0-D3(BJ) against ωB97M-V": {"on_each_member's_sign": {"agree": 5, "disagree": 0}, "on_each_pair's_order": {"agree": 6, "disagree": 0, "too_close_to_tell": 4}, "mean_difference": -4.58, "mean_absolute_difference_as_percent_of_the_mean_size": 3.9, "mean_absolute_difference_in_changes_between_members_as_percent_of_their_mean_size": 13.6}, "r²SCAN-D4 against ωB97M-V": {"on_each_member's_sign": {"agree": 5, "disagree": 0}, "on_each_pair's_order": {"agree": 6, "disagree": 0, "too_close_to_tell": 4}, "mean_difference": -14.9, "mean_absolute_difference_as_percent_of_the_mean_size": 12.6, "mean_absolute_difference_in_changes_between_members_as_percent_of_their_mean_size": 19.9}, "LC-ωPBE-D3(BJ) against ωB97M-V": {"on_each_member's_sign": {"agree": 5, "disagree": 0}, "on_each_pair's_order": {"agree": 6, "disagree": 0, "too_close_to_tell": 4}, "mean_difference": 15.5, "mean_absolute_difference_as_percent_of_the_mean_size": 13.1, "mean_absolute_difference_in_changes_between_members_as_percent_of_their_mean_size": 21.5}, "ωB97M-V in C-PCM against ωB97M-V": {"on_each_member's_sign": {"agree": 5, "disagree": 0}, "on_each_pair's_order": {"agree": 7, "disagree": 0, "too_close_to_tell": 3}, "mean_difference": -6.14, "mean_absolute_difference_as_percent_of_the_mean_size": 12.0, "mean_absolute_difference_in_changes_between_members_as_percent_of_their_mean_size": 74.0}}}, {"quantity": "the path's highest free energy above the separate reactants at 25 °C, in kJ/mol", "methods_and_checks": ["Each cluster is a free molecule, whose name gives the bond that breaks after a dash, or as atoms 1 and 2 of its SMILES, and one step's rate isn't a film's etch rate. The functionals' values are def2-TZVPD single points by PySCF 2.15.1, in SMD water unless another continuum is named, on B3LYP-D4's structures, which a learned potential proposed, and with B3LYP-D4's vibrations. Any CCSD(T) is Psi4 1.11's DLPNO, with MP2's correction to the basis limit and ωB97M-V's solvation. The separate reactants are the cluster alone, and the etchant with its waters, each at 1 mol/L but for water, which is pure. Every method's barrier is along the path whose top is the lowest found by ωB97M-V, though it may start from a minimum beside that path, and every method's highest free energy is on that same path, which needn't be the lowest by the other methods. These calculations missed their check against measurements. ωB97M-V's barriers are 13 kJ/mol (17%) off on average for molecules in water, and order 49 of 53 clearly different pairs rightly, but its differences are about as far off as the measured ones are large. Against films' etch rates it's 27 kJ/mol (30%) off for Si, Ge and their compounds, and 44 (54%) too low for metals' oxides. It orders only 24 of 35 clear pairs of films rightly, and wrongly makes nitride faster than silica in dilute HF, and Ge slower than Si in H₂O₂.", {"for": ["OH⁻"], "about": "Water's own path also runs in such a bath, so a barrier above water's doesn't mean that this etchant slows the step."}], "members": [{"member": "water", "ωB97M-V": 134.1, "PBE0-D3(BJ)": 127.1, "r²SCAN-D4": 117.6, "LC-ωPBE-D3(BJ)": 152.1, "ωB97M-V in C-PCM": 144.4}, {"member": "OH⁻", "ωB97M-V": 74.5, "PBE0-D3(BJ)": 70.5, "r²SCAN-D4": 59.2, "LC-ωPBE-D3(BJ)": 85.2, "ωB97M-V in C-PCM": 54.4}, {"member": "HF", "ωB97M-V": 129.5, "PBE0-D3(BJ)": 129.4, "r²SCAN-D4": 121.4, "LC-ωPBE-D3(BJ)": 150.2, "ωB97M-V in C-PCM": 139.3}, {"member": "F⁻", "ωB97M-V": 127.7, "PBE0-D3(BJ)": 122.8, "r²SCAN-D4": 112.8, "LC-ωPBE-D3(BJ)": 144.1, "ωB97M-V in C-PCM": 107.6}, {"member": "HF₂⁻", "ωB97M-V": 126.2, "PBE0-D3(BJ)": 119.3, "r²SCAN-D4": 106.7, "LC-ωPBE-D3(BJ)": 137.9, "ωB97M-V in C-PCM": 115.5}], "agreement": {"margin": 4.0, "all methods": {"on_each_member's_sign": {"agree": 5, "disagree": 0}, "on_each_pair's_order": {"agree": 6, "disagree": 1, "too_close_to_tell": 3}}, "PBE0-D3(BJ) against ωB97M-V": {"on_each_member's_sign": {"agree": 5, "disagree": 0}, "on_each_pair's_order": {"agree": 6, "disagree": 0, "too_close_to_tell": 4}, "mean_difference": -4.58, "mean_absolute_difference_as_percent_of_the_mean_size": 3.9, "mean_absolute_difference_in_changes_between_members_as_percent_of_their_mean_size": 13.6}, "r²SCAN-D4 against ωB97M-V": {"on_each_member's_sign": {"agree": 5, "disagree": 0}, "on_each_pair's_order": {"agree": 6, "disagree": 0, "too_close_to_tell": 4}, "mean_difference": -14.9, "mean_absolute_difference_as_percent_of_the_mean_size": 12.6, "mean_absolute_difference_in_changes_between_members_as_percent_of_their_mean_size": 19.9}, "LC-ωPBE-D3(BJ) against ωB97M-V": {"on_each_member's_sign": {"agree": 5, "disagree": 0}, "on_each_pair's_order": {"agree": 6, "disagree": 0, "too_close_to_tell": 4}, "mean_difference": 15.5, "mean_absolute_difference_as_percent_of_the_mean_size": 13.1, "mean_absolute_difference_in_changes_between_members_as_percent_of_their_mean_size": 21.5}, "ωB97M-V in C-PCM against ωB97M-V": {"on_each_member's_sign": {"agree": 5, "disagree": 0}, "on_each_pair's_order": {"agree": 7, "disagree": 0, "too_close_to_tell": 3}, "mean_difference": -6.16, "mean_absolute_difference_as_percent_of_the_mean_size": 12.0, "mean_absolute_difference_in_changes_between_members_as_percent_of_their_mean_size": 74.0}}}, {"quantity": "the free energy of the whole reaction with the neutral reagent, between separate molecules with no explicit water at 25 °C, in kJ/mol", "methods_and_checks": ["Each cluster is a free molecule, whose name gives the bond that breaks after a dash, or as atoms 1 and 2 of its SMILES, and one step's rate isn't a film's etch rate. The functionals' values are def2-TZVPD single points by PySCF 2.15.1, in SMD water unless another continuum is named, on B3LYP-D4's structures, which a learned potential proposed, and with B3LYP-D4's vibrations. Any CCSD(T) is Psi4 1.11's DLPNO, with MP2's correction to the basis limit and ωB97M-V's solvation. The separate reactants are the cluster alone, and the etchant with its waters, each at 1 mol/L but for water, which is pure.", "Against eight measured equilibria, ωB97M-V's net reactions are 28 kJ/mol (109%) too favourable for the four in which HF replaces a borate's OH, and 6 (47%) off on average for the rest.", {"for": ["HF"], "about": "Against the NBS tables (Wagman et al., J. Phys. Chem. Ref. Data 11, Suppl. 2, 1982), ωB97M-V in SMD hydrates a lone HF 14 kJ/mol (43%) too weakly, and a water 4 kJ/mol (16%) too strongly, which by itself makes the side with HF too high."}], "members": [{"member": "water", "ωB97M-V": -26.6, "PBE0-D3(BJ)": -15.2, "r²SCAN-D4": -27.3, "LC-ωPBE-D3(BJ)": -22.6, "CCSD(T)": -22.3, "ωB97M-V in C-PCM": -28.3}, {"member": "HF", "ωB97M-V": -57.6, "PBE0-D3(BJ)": -43.6, "r²SCAN-D4": -58.6, "LC-ωPBE-D3(BJ)": -52.6, "CCSD(T)": -48.6, "ωB97M-V in C-PCM": -55.9}], "agreement": {"margin": 4.0, "all methods": {"on_each_member's_sign": {"agree": 2, "disagree": 0}, "on_each_pair's_order": {"agree": 1, "disagree": 0}}, "PBE0-D3(BJ) against ωB97M-V": {"on_each_member's_sign": {"agree": 2, "disagree": 0}, "on_each_pair's_order": {"agree": 1, "disagree": 0}, "mean_difference": 12.7, "mean_absolute_difference_as_percent_of_the_mean_size": 30.2, "mean_absolute_difference_in_changes_between_members_as_percent_of_their_mean_size": 8.4}, "r²SCAN-D4 against ωB97M-V": {"on_each_member's_sign": {"agree": 2, "disagree": 0}, "on_each_pair's_order": {"agree": 1, "disagree": 0}, "mean_difference": -0.85, "mean_absolute_difference_as_percent_of_the_mean_size": 2.0, "mean_absolute_difference_in_changes_between_members_as_percent_of_their_mean_size": 1.0}, "LC-ωPBE-D3(BJ) against ωB97M-V": {"on_each_member's_sign": {"agree": 2, "disagree": 0}, "on_each_pair's_order": {"agree": 1, "disagree": 0}, "mean_difference": 4.5, "mean_absolute_difference_as_percent_of_the_mean_size": 10.7, "mean_absolute_difference_in_changes_between_members_as_percent_of_their_mean_size": 3.2}, "CCSD(T) against ωB97M-V": {"on_each_member's_sign": {"agree": 2, "disagree": 0}, "on_each_pair's_order": {"agree": 1, "disagree": 0}, "mean_difference": 6.65, "mean_absolute_difference_as_percent_of_the_mean_size": 15.8, "mean_absolute_difference_in_changes_between_members_as_percent_of_their_mean_size": 15.2}, "ωB97M-V in C-PCM against ωB97M-V": {"on_each_member's_sign": {"agree": 2, "disagree": 0}, "on_each_pair's_order": {"agree": 1, "disagree": 0}, "mean_difference": 0.0, "mean_absolute_difference_as_percent_of_the_mean_size": 4.0, "mean_absolute_difference_in_changes_between_members_as_percent_of_their_mean_size": 11.0}}}]}